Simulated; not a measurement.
{"formula": "Na2Mn3Cl8", "space_group": "R-3m", "property": "surface energy and band edges", "of": {"face": "(1 0 -1 1)", "terminations": ["Na, with 2 Cl at 0.35 Å beneath it as cut", "Cl, with Cl at 0.11 Å and 2 Mn at 0.58 Å beneath it as cut"]}, "method": {"name": "r²SCAN+U (U = 1.7 eV on Mn) on a slab, with HSE06 for the band edges that are marked so", "program": "dft", "known_error": "Magnets with a gap are untested, and on ten faces of other crystals ionisation energies were on average 0.8 eV too low in r²SCAN and 0.4 eV off in HSE06, and up to 1.7 and 1.1 too low. No slab in those tests had a U."}, "notes": ["The slab was started in the crystal's magnetic order, and no other was tried at the face.", "The band edges are the crystal's own, and leave out the face's states in the gap, which either side may hold.", "The moments are sizes, for each element's outermost atoms, however deep those lie. Each is within a sphere whose radius is about 0.4 of its atom's shortest bond, so a change in that bond at the face changes the value by that alone.", "The cut breaks 5.8 Mn–Cl (2.55 to 2.57 Å) and 3.9 Na–Cl (2.81 to 2.86 Å) bonds per nm², for the two new faces together.", "The slab's two sides differ, so its energy and stress are their means, and any pair of numbers is in the order of the terminations.", "With a U, the d or f electrons at a face may have several states, and no other was sought.", "The slab is bare and stoichiometric. A learned potential (PET-OMat) chose its cut and starting positions, from which r²SCAN+U relaxed it, with its middle held. A reconstruction may have been missed.", "The remaining notes are on the crystal's structure and ground state.", "In our tests on five chlorides and bromides, the gap in r²SCAN with a U was up to 1.5 eV too narrow.", "r²SCAN+U can choose the wrong magnetic order, or give one to a crystal that really has none."], "caution": "The crystal's structure or ground state is in some doubt; see the notes after the results.", "values": {"mean_surface_energy_J_per_m2": 0.24, "ionisation_energy_eV": [6.59, 7.13], "electron_affinity_eV": [2.4, 2.94], "ionisation_energy_hse06_eV": [7.12, 7.66], "electron_affinity_hse06_eV": [2.15, 2.69], "filled_surface_states_above_valence_top_eV": 0.32, "mean_tensile_surface_stress_averaged_over_directions_N_per_m": 0.3, "outer_atoms_move_out_from_slab_middle_A": [{"Na": -0.48}, {"Cl": 0.08}], "moment_within_spheres_of_topmost_atoms_μB": [{"Mn": 4.41}, {"Mn": 4.44}], "their_moment_within_spheres_in_the_crystal_μB": [{"Mn": 4.51}, {"Mn": 4.51}]}, "structure": {"cell": {"a": 7.46, "c": 19.616}, "sites": [["Na", "6c", 0, 0, 0.3418], ["Mn", "9d", 0.5, 0, 0.5], ["Cl", "6c", 0, 0, 0.0952], ["Cl", "18h", 0.1585, 0.8415, 0.2399]], "relaxed_in": "r²SCAN+U (U = 1.7 eV on Mn)", "starting_structure": "a measured one from the Crystallography Open Database", "slab": {"atoms": 78, "thickness_A": 18.4, "surface_cell": {"a": 7.46, "b": 13.77, "gamma": 90.0}}}, "ground_state": {"method": "r²SCAN+U", "program": "dft", "energy_above_hull_meV_per_atom": 1, "magnetic_order": "antiferromagnetic", "kind_of_order_is_decided_in_this_method": false}, "notes_on_the_results": {"notes": ["Another cut of this face gives 0.3 J/m², as the mean of its two sides.", "The remaining notes are on the crystal's structure and ground state.", "The magnetic order is undecided, since the lowest states are too close to rank with confidence.", "The gap depends on the order: in r²SCAN+U and on the same k-points, another state, with a net moment of 15.0 μB per formula unit, has a gap that is 0.06 eV narrower."]}, "run_times": {"this_property": ["The learned potential PET-OMat, first guess at the structure, which DFT may not use (26 atoms): 13 s on 4 vCPUs (AMD EPYC).", "The learned potential PET-OMat, screening and relaxations of candidate slabs, 4 runs: from 30 s (at most 96 atoms, 1 face) to 9.6 min (at most 200 atoms, 5 faces) on 16 vCPUs, summing to 20 min.", "r²SCAN+U relaxation in a fixed cell, 8 runs (spin-polarised, cell with vacuum): from 24 s (26 atoms, 9 k-points, 4 steps) to 5.9 min (156 atoms, 4 k-points, 5 steps) on 16 vCPUs (AMD EPYC), summing to 16 min.", "r²SCAN+U single point, 13 runs (spin-polarised): from 15 s (26 atoms, 32 k-points) to 5.0 min (156 atoms, 4 k-points, cell with vacuum) on 16 vCPUs (AMD EPYC), summing to 16 min.", "r²SCAN+U single point, 4 runs (26 atoms, spin-polarised): from 21 s (18 k-points) to 44 s (9 k-points, cell with vacuum) on 4 vCPUs (AMD EPYC), summing to 2.2 min.", "r²SCAN+U single point with band energies, 4 runs (spin-polarised, cell with vacuum): from 37 s (52 atoms, 9 k-points, bands at 7 k-points) to 16 min (156 atoms, 4 k-points, bands at 14 k-points) on 16 vCPUs (AMD EPYC), summing to 24 min.", "r²SCAN+U single point with band energies (26 atoms, 16 k-points, bands at 1 k-point, spin-polarised): 22 s on 4 vCPUs (AMD EPYC).", "HSE06 single point with band energies (26 atoms, 16 k-points, bands at 1 k-point, spin-polarised): 58 s on 16 vCPUs (AMD EPYC).", "HSE06 single point, 4 runs (spin-polarised, cell with vacuum): from 47 s (26 atoms, 4 k-points) to 4.4 min (104 atoms, 1 k-point) on 16 vCPUs (AMD EPYC), summing to 9.7 min.", "Together these used 23 vCPU-hours.", "These runs were for 4 cuts of its faces together."]}}